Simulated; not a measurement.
{"material": "amorphous Sc₁O₁.₀₉N₀.₂₇ on GaAs", "family": "amorphous insulators on silicon, germanium and other cubic channels", "design": {"channel": "GaAs", "host": "Sc", "guest": null, "share": 0.1, "nitrogen": 0.2}, "what": "one periodic stack of amorphous Sc₁O₁.₀₉N₀.₂₇ and GaAs(001), with two interfaces", "formula": "Ga48Sc58As40N18O72", "method": "A stack is periodic, with two abrupt interfaces on GaAs(001), and has no native oxide, interlayer, hydrogen or fixed charge. Both of the channel's faces end in Ga. The insulator has just enough extra anions to take the electrons of the faces' cut bonds. The insulator was melted and quenched between the faces by the learned potential PET-MAD, with every mass set to 25 u, under restraints that keep the channel whole, its back bonds free of anions, the anions apart and the film unpolarised. Then r²SCAN relaxed it for up to about eight steps at one k-point, with the channel's inner planes held, and lined up the two sides by the potentials at their atoms. The insulator's edges are medians over 6 cells of the glass alone, which PET-MAD quenched and r²SCAN relaxed. They are from PBE0 with 1/ε∞ of exact exchange, in one snapshot of PET-MAD's zero-point and 300 K vibrations. The channel's edges are HSE06's at r²SCAN's lattice, with the valence edge raised as spin–orbit coupling raises r²SCAN's. The code is our DFT code, but for the channel's lattice and spin–orbit shift and the glass's ε∞, which are VASP's.", "check_against_measurements": {"summary": "This method failed its check, against internal photoemission from one group on 12 channels and photoemission from seven groups on silicon. Between channels, a change in the insulator's conduction edge over the channel's valence edge was 0.68 eV off (root mean square), where 0.5 was allowed and predicting no change gives 0.70. A change of insulator was 0.69 eV off for electrons, against 0.64, and 0.87 for holes, against 0.92. Without silica, both were about twice as far off as predicting no change. Against internal photoemission, the conduction edges of insulators other than silica lay 0.5 eV too low on silicon, on average, and 0.5 eV too high on germanium. Barriers for holes were 0.7 eV too high on average, and Al₂O₃'s and HfO₂'s on silicon 0.9 to 2.3 eV too high. Nine of the alloy channels weren't compared, SiGe among them. The channel's gap, which the barrier for electrons subtracts, is unchecked, as are the density, the permittivity and the bonds.", "properties": {}}, "caveats": ["The potential feels no long-range field, and it sets where the ions near the interface end up, and so the interface's dipole. Melting eight pairs again in r²SCAN moved their mean barriers by up to 0.7 eV, and the standard errors leave that out.", "A stack has a gap if r²SCAN gives it over 0.3 eV at its one k-point. The others are averaged in, and the mean is unsound if they are the majority.", "By our own rule, a cell is partly crystallised if its cations' strongest Bragg peak is over half a perfect crystal's. Glassy ones have 0.15 to 0.4 of it, and some lie between.", "The hybrid's gaps of these glasses can miss those of real films by about 2 eV either way. Silica's is 9.9 eV against a measured 8.9 (Afanas'ev and Stesmans, 2000)."], "this_stack": {"electron_barrier_ev": 1.297, "hole_barrier_ev": 1.733, "r2scan_gap_at_one_k_point_ev": 1.427}, "mean_of_all_stacks": {"electron_barrier_ev": 1.56, "hole_barrier_ev": 1.468, "percent_with_a_gap": 100.0}, "partly_crystallised": false, "strongest_bragg_peak_of_the_cations": 0.289, "mean_atom_of_the_channel_faces": {"bonds_to_insulator_anions": 2.0, "bonds_to_insulator_cations": 0.188, "bonds_along_the_face": 0.0, "share_with_under_four_bonds": 0.125}, "largest_force_left_ev_angstrom": 0.076, "quench_ps": 13.8, "structure_from_learned_potential": {"lattice_angstrom": [[11.336, 0.0, 0.0], [0.0, 11.336, 0.0], [0.0, 0.0, 32.131]], "sites_fractional": [["Ga", 0.9862, 0.9758, 0.4395], ["Ga", 0.2717, 0.3234, 0.4564], ["Ga", 0.0111, 0.5161, 0.4381], ["Ga", 0.221, 0.7006, 0.4549], ["Ga", 0.5104, 0.0221, 0.434], ["Ga", 0.8058, 0.2917, 0.4459], ["Ga", 0.4809, 0.4747, 0.4324], ["Ga", 0.7568, 0.7856, 0.4452], ["As", 0.1355, 0.3826, 0.3979], ["As", 0.368, 0.1491, 0.4007], ["As", 0.1345, 0.8656, 0.4009], ["As", 0.3726, 0.6323, 0.4004], ["As", 0.6426, 0.3737, 0.3997], ["As", 0.8837, 0.131, 0.3988], ["As", 0.6233, 0.8781, 0.3955], ["As", 0.8696, 0.6389, 0.4002], ["Ga", 0.0089, 0.2533, 0.3537], ["Ga", 0.2531, 0.006, 0.3556], ["Ga", 0.0022, 0.7536, 0.3541], ["Ga", 0.2549, 0.5046, 0.3529], ["Ga", 0.5021, 0.2501, 0.3536], ["Ga", 0.7533, 0.0055, 0.3532], ["Ga", 0.4985, 0.7504, 0.3529], ["Ga", 0.7541, 0.5074, 0.3538], ["As", 0.125, 0.125, 0.3087], ["As", 0.375, 0.375, 0.3087], ["As", 0.125, 0.625, 0.3087], ["As", 0.375, 0.875, 0.3087], ["As", 0.625, 0.125, 0.3087], ["As", 0.875, 0.375, 0.3087], ["As", 0.625, 0.625, 0.3087], ["As", 0.875, 0.875, 0.3087], ["Ga", 0.0, 0.0, 0.2646], ["Ga", 0.25, 0.25, 0.2646], ["Ga", 0.0, 0.5, 0.2646], ["Ga", 0.25, 0.75, 0.2646], ["Ga", 0.5, 0.0, 0.2646], ["Ga", 0.75, 0.25, 0.2646], ["Ga", 0.5, 0.5, 0.2646], ["Ga", 0.75, 0.75, 0.2646], ["As", 0.125, 0.375, 0.2205], ["As", 0.375, 0.125, 0.2205], ["As", 0.125, 0.875, 0.2205], ["As", 0.375, 0.625, 0.2205], ["As", 0.625, 0.375, 0.2205], ["As", 0.875, 0.125, 0.2205], ["As", 0.625, 0.875, 0.2205], ["As", 0.875, 0.625, 0.2205], ["Ga", 0.0, 0.25, 0.1764], ["Ga", 0.25, 0.0, 0.1764], ["Ga", 0.0, 0.75, 0.1764], ["Ga", 0.25, 0.5, 0.1764], ["Ga", 0.5, 0.25, 0.1764], ["Ga", 0.75, 0.0, 0.1764], ["Ga", 0.5, 0.75, 0.1764], ["Ga", 0.75, 0.5, 0.1764], ["As", 0.125, 0.125, 0.1323], ["As", 0.375, 0.375, 0.1323], ["As", 0.125, 0.625, 0.1323], ["As", 0.375, 0.875, 0.1323], ["As", 0.625, 0.125, 0.1323], ["As", 0.875, 0.375, 0.1323], ["As", 0.625, 0.625, 0.1323], ["As", 0.875, 0.875, 0.1323], ["Ga", 0.001, 0.9976, 0.0896], ["Ga", 0.2525, 0.2502, 0.0858], ["Ga", 0.0034, 0.4955, 0.0858], ["Ga", 0.2489, 0.7522, 0.0905], ["Ga", 0.501, 0.0059, 0.0866], ["Ga", 0.7485, 0.2509, 0.0874], ["Ga", 0.5038, 0.5018, 0.0884], ["Ga", 0.7499, 0.7484, 0.0859], ["As", 0.1317, 0.3736, 0.0386], ["As", 0.3852, 0.1374, 0.0392], ["As", 0.1249, 0.8721, 0.0465], ["As", 0.3793, 0.6374, 0.0472], ["As", 0.6262, 0.3804, 0.0428], ["As", 0.8889, 0.13, 0.0436], ["As", 0.6126, 0.8699, 0.0402], ["As", 0.8805, 0.6204, 0.039], ["Ga", 0.0266, 0.2302, 0.9922], ["Ga", 0.2544, 0.9966, 0.0046], ["Ga", 0.0407, 0.7167, 0.0007], ["Ga", 0.261, 0.5169, 0.0017], ["Ga", 0.472, 0.3081, 0.9942], ["Ga", 0.7708, 0.983, 0.0123], ["Ga", 0.4427, 0.7731, 0.992], ["Ga", 0.7774, 0.4693, 0.9971], ["O", 0.5797, 0.6616, 0.6469], ["Sc", 0.5886, 0.5236, 0.6082], ["Sc", 0.0778, 0.2907, 0.8116], ["O", 0.8243, 0.2135, 0.6093], ["Sc", 0.2455, 0.9533, 0.4909], ["Sc", 0.0404, 0.5688, 0.8766], ["N", 0.1441, 0.9642, 0.9025], ["O", 0.377, 0.2994, 0.6911], ["Sc", 0.4764, 0.715, 0.7633], ["O", 0.6909, 0.8015, 0.5843], ["O", 0.1424, 0.8905, 0.8019], ["O", 0.3474, 0.1363, 0.6184], ["O", 0.1552, 0.1109, 0.9805], ["O", 0.7174, 0.0244, 0.8044], ["Sc", 0.3213, 0.2865, 0.7541], ["Sc", 0.2385, 0.1924, 0.6664], ["O", 0.1502, 0.2506, 0.7555], ["O", 0.819, 0.9335, 0.64], ["Sc", 0.2281, 0.622, 0.7154], ["Sc", 0.4944, 0.4059, 0.5312], ["O", 0.6801, 0.7372, 0.4944], ["O", 0.9004, 0.0293, 0.7295], ["Sc", 0.4199, 0.7408, 0.6588], ["O", 0.3248, 0.0595, 0.697], ["O", 0.4904, 0.9344, 0.5597], ["O", 0.9266, 0.3922, 0.4643], ["Sc", 0.7406, 0.06, 0.6013], ["Sc", 0.2447, 0.2046, 0.5605], ["Sc", 0.8092, 0.8126, 0.836], ["O", 0.428, 0.2328, 0.5474], ["Sc", 0.5051, 0.0828, 0.5234], ["O", 0.6228, 0.0748, 0.4734], ["O", 0.9146, 0.6573, 0.8452], ["O", 0.5759, 0.9827, 0.9228], ["N", 0.0742, 0.8444, 0.6933], ["O", 0.8804, 0.3475, 0.983], ["Sc", 0.8218, 0.0982, 0.8456], ["Sc", 0.0511, 0.0078, 0.5507], ["Sc", 0.8695, 0.8082, 0.5811], ["Sc", 0.2487, 0.9007, 0.6947], ["O", 0.7586, 0.5202, 0.8052], ["O", 0.3995, 0.1489, 0.7843], ["Sc", 0.5024, 0.056, 0.6828], ["O", 0.8606, 0.9828, 0.5561], ["Sc", 0.0387, 0.8072, 0.7573], ["Sc", 0.9651, 0.2062, 0.7273], ["N", 0.4046, 0.4042, 0.476], ["Sc", 0.4579, 0.4674, 0.6994], ["O", 0.9022, 0.6649, 0.5424], ["O", 0.054, 0.1808, 0.565], ["O", 0.5502, 0.3043, 0.9431], ["N", 0.809, 0.2741, 0.7082], ["O", 0.309, 0.4797, 0.7414], ["Sc", 0.7568, 0.3078, 0.5515], ["N", 0.238, 0.028, 0.5501], ["Sc", 0.7772, 0.0477, 0.5023], ["Sc", 0.9659, 0.9841, 0.6749], ["O", 0.6026, 0.0462, 0.7321], ["N", 0.1018, 0.5991, 0.4752], ["O", 0.048, 0.842, 0.5793], ["O", 0.5437, 0.1755, 0.8493], ["O", 0.6096, 0.3442, 0.5834], ["O", 0.3876, 0.4431, 0.9737], ["Sc", 0.5858, 0.1647, 0.9072], ["Sc", 0.344, 0.9616, 0.5949], ["O", 0.8077, 0.9261, 0.9611], ["Sc", 0.5465, 0.4975, 0.9314], ["Sc", 0.3667, 0.209, 0.8423], ["Sc", 0.7736, 0.3882, 0.7545], ["O", 0.5825, 0.4073, 0.6601], ["O", 0.5362, 0.7121, 0.9491], ["O", 0.9187, 0.6836, 0.6314], ["N", 0.0964, 0.4678, 0.8306], ["Sc", 0.7607, 0.5577, 0.8679], ["O", 0.9394, 0.3573, 0.7754], ["O", 0.8403, 0.2128, 0.4994], ["O", 0.356, 0.5666, 0.6625], ["O", 0.6203, 0.3166, 0.7793], ["N", 0.276, 0.8327, 0.6343], ["O", 0.1681, 0.6331, 0.9743], ["O", 0.8996, 0.4604, 0.8918], ["Sc", 0.0791, 0.0141, 0.8406], ["Sc", 0.5676, 0.7809, 0.5418], ["Sc", 0.0022, 0.2685, 0.6191], ["O", 0.6037, 0.1553, 0.6423], ["Sc", 0.6662, 0.8342, 0.9356], ["O", 0.9386, 0.4309, 0.642], ["N", 0.2398, 0.7844, 0.5056], ["Sc", 0.5275, 0.7112, 0.8547], ["O", 0.0186, 0.7937, 0.9496], ["Sc", 0.4743, 0.2751, 0.6143], ["O", 0.7609, 0.1931, 0.8963], ["Sc", 0.1831, 0.1356, 0.9166], ["N", 0.3806, 0.6574, 0.8131], ["O", 0.175, 0.6931, 0.8793], ["O", 0.3908, 0.8378, 0.8711], ["N", 0.0521, 0.1514, 0.6688], ["N", 0.3667, 0.3728, 0.8145], ["Sc", 0.2598, 0.7795, 0.834], ["O", 0.0111, 0.2103, 0.9325], ["O", 0.7137, 0.5051, 0.9456], ["O", 0.9691, 0.1466, 0.8185], ["N", 0.3306, 0.8803, 0.9682], ["O", 0.0621, 0.0204, 0.4887], ["Sc", 0.9328, 0.5356, 0.5878], ["O", 0.8527, 0.5535, 0.731], ["Sc", 0.9664, 0.5396, 0.7894], ["O", 0.9341, 0.3797, 0.5561], ["O", 0.1817, 0.1754, 0.8523], ["O", 0.3665, 0.1314, 0.9069], ["Sc", 0.0094, 0.2898, 0.5109], ["O", 0.67, 0.124, 0.5495], ["Sc", 0.8679, 0.3149, 0.9227], ["O", 0.1872, 0.2802, 0.5039], ["O", 0.7025, 0.7966, 0.7139], ["O", 0.5262, 0.901, 0.6546], ["Sc", 0.7272, 0.6668, 0.7585], ["O", 0.5555, 0.6001, 0.5491], ["O", 0.4131, 0.9898, 0.4792], ["Sc", 0.7481, 0.9456, 0.7479], ["O", 0.7096, 0.7455, 0.8854], ["O", 0.1258, 0.5877, 0.6658], ["Sc", 0.4016, 0.9597, 0.9143], ["N", 0.6244, 0.7559, 0.8028], ["O", 0.8639, 0.8018, 0.7755], ["Sc", 0.2588, 0.5173, 0.8025], ["Sc", 0.7296, 0.5803, 0.5258], ["O", 0.1871, 0.3219, 0.6182], ["O", 0.8497, 0.9102, 0.4655], ["O", 0.4041, 0.4397, 0.5915], ["Sc", 0.5778, 0.1447, 0.7863], ["N", 0.9056, 0.9492, 0.8661], ["N", 0.3524, 0.7645, 0.7182], ["Sc", 0.0987, 0.6908, 0.5296], ["Sc", 0.965, 0.9483, 0.9252], ["Sc", 0.5354, 0.4562, 0.8096], ["O", 0.5583, 0.5573, 0.7472], ["Sc", 0.2443, 0.492, 0.6177], ["Sc", 0.678, 0.8083, 0.6519], ["N", 0.1044, 0.6401, 0.7635], ["O", 0.1288, 0.5956, 0.5838], ["Sc", 0.9525, 0.5686, 0.679], ["N", 0.5729, 0.5303, 0.8699], ["Sc", 0.1876, 0.7914, 0.9304], ["Sc", 0.1103, 0.7486, 0.6303], ["O", 0.6756, 0.4178, 0.509], ["O", 0.7556, 0.5196, 0.5849], ["Sc", 0.7244, 0.2938, 0.6558]]}, "structure_after_r2scan": {"lattice_angstrom": [[11.336, 0.0, 0.0], [0.0, 11.336, 0.0], [0.0, 0.0, 32.131]], "sites_fractional": [["Ga", 0.9739, 0.9775, 0.4392], ["Ga", 0.2658, 0.3069, 0.4548], ["Ga", 0.0075, 0.5005, 0.4376], ["Ga", 0.207, 0.698, 0.4533], ["Ga", 0.5036, 0.0143, 0.4331], ["Ga", 0.7812, 0.313, 0.4576], ["Ga", 0.471, 0.4705, 0.4308], ["Ga", 0.7498, 0.7785, 0.4444], ["As", 0.1329, 0.3741, 0.3964], ["As", 0.3652, 0.1448, 0.4], ["As", 0.126, 0.8658, 0.4011], ["As", 0.3652, 0.6314, 0.4001], ["As", 0.6376, 0.3737, 0.3996], ["As", 0.8684, 0.1356, 0.402], ["As", 0.6201, 0.8745, 0.3943], ["As", 0.8666, 0.6311, 0.4011], ["Ga", 0.0005, 0.2456, 0.3551], ["Ga", 0.2492, 0.0025, 0.3559], ["Ga", 0.9981, 0.7494, 0.3547], ["Ga", 0.2515, 0.5011, 0.3529], ["Ga", 0.5006, 0.2493, 0.3539], ["Ga", 0.7541, 0.0058, 0.3544], ["Ga", 0.4954, 0.7467, 0.3529], ["Ga", 0.7515, 0.5049, 0.3538], ["As", 0.125, 0.125, 0.3087], ["As", 0.375, 0.375, 0.3087], ["As", 0.125, 0.625, 0.3087], ["As", 0.375, 0.875, 0.3087], ["As", 0.625, 0.125, 0.3087], ["As", 0.875, 0.375, 0.3087], ["As", 0.625, 0.625, 0.3087], ["As", 0.875, 0.875, 0.3087], ["Ga", 0.0, 0.0, 0.2646], ["Ga", 0.25, 0.25, 0.2646], ["Ga", 0.0, 0.5, 0.2646], ["Ga", 0.25, 0.75, 0.2646], ["Ga", 0.5, 0.0, 0.2646], ["Ga", 0.75, 0.25, 0.2646], ["Ga", 0.5, 0.5, 0.2646], ["Ga", 0.75, 0.75, 0.2646], ["As", 0.125, 0.375, 0.2205], ["As", 0.375, 0.125, 0.2205], ["As", 0.125, 0.875, 0.2205], ["As", 0.375, 0.625, 0.2205], ["As", 0.625, 0.375, 0.2205], ["As", 0.875, 0.125, 0.2205], ["As", 0.625, 0.875, 0.2205], ["As", 0.875, 0.625, 0.2205], ["Ga", 0.0, 0.25, 0.1764], ["Ga", 0.25, 0.0, 0.1764], ["Ga", 0.0, 0.75, 0.1764], ["Ga", 0.25, 0.5, 0.1764], ["Ga", 0.5, 0.25, 0.1764], ["Ga", 0.75, 0.0, 0.1764], ["Ga", 0.5, 0.75, 0.1764], ["Ga", 0.75, 0.5, 0.1764], ["As", 0.125, 0.125, 0.1323], ["As", 0.375, 0.375, 0.1323], ["As", 0.125, 0.625, 0.1323], ["As", 0.375, 0.875, 0.1323], ["As", 0.625, 0.125, 0.1323], ["As", 0.875, 0.375, 0.1323], ["As", 0.625, 0.625, 0.1323], ["As", 0.875, 0.875, 0.1323], ["Ga", 0.0002, 0.9966, 0.0888], ["Ga", 0.2524, 0.2482, 0.0859], ["Ga", 0.0022, 0.4936, 0.0859], ["Ga", 0.2486, 0.7512, 0.0903], ["Ga", 0.5004, 0.0044, 0.0866], ["Ga", 0.7488, 0.2494, 0.0865], ["Ga", 0.5048, 0.5, 0.0885], ["Ga", 0.7496, 0.7467, 0.0859], ["As", 0.1274, 0.3671, 0.0387], ["As", 0.3806, 0.1306, 0.0387], ["As", 0.1194, 0.8647, 0.0458], ["As", 0.3765, 0.6309, 0.0476], ["As", 0.6221, 0.3763, 0.0419], ["As", 0.8848, 0.1242, 0.0413], ["As", 0.6067, 0.8627, 0.0403], ["As", 0.8744, 0.6133, 0.0388], ["Ga", 0.0278, 0.2204, 0.9913], ["Ga", 0.2487, 0.9874, 0.0041], ["Ga", 0.0359, 0.7038, 0.001], ["Ga", 0.2591, 0.5077, 0.0027], ["Ga", 0.4679, 0.2982, 0.9942], ["Ga", 0.7651, 0.9735, 0.011], ["Ga", 0.4358, 0.7642, 0.9921], ["Ga", 0.7707, 0.4641, 0.995], ["O", 0.5629, 0.6403, 0.6431], ["Sc", 0.5797, 0.5024, 0.6053], ["Sc", 0.0621, 0.2711, 0.8122], ["O", 0.8139, 0.2046, 0.6084], ["Sc", 0.2325, 0.9452, 0.4901], ["Sc", 0.0242, 0.5554, 0.8742], ["N", 0.1266, 0.9426, 0.9007], ["O", 0.3644, 0.2745, 0.6951], ["Sc", 0.4546, 0.6883, 0.764], ["O", 0.6829, 0.7649, 0.5817], ["O", 0.1203, 0.8601, 0.8003], ["O", 0.3446, 0.1178, 0.6189], ["O", 0.1488, 0.0986, 0.979], ["O", 0.7043, 0.9933, 0.8037], ["Sc", 0.3075, 0.2639, 0.7568], ["Sc", 0.229, 0.1724, 0.6668], ["O", 0.1362, 0.2286, 0.757], ["O", 0.8027, 0.9107, 0.6383], ["Sc", 0.2106, 0.5925, 0.7151], ["Sc", 0.4695, 0.3905, 0.5312], ["O", 0.6718, 0.723, 0.4926], ["O", 0.8874, 0.9992, 0.7289], ["Sc", 0.4048, 0.7163, 0.6598], ["O", 0.3122, 0.0349, 0.6953], ["O", 0.4721, 0.903, 0.5572], ["O", 0.9332, 0.3729, 0.4648], ["Sc", 0.7332, 0.0473, 0.6016], ["Sc", 0.2353, 0.1863, 0.5614], ["Sc", 0.786, 0.7967, 0.833], ["O", 0.4158, 0.2136, 0.5459], ["Sc", 0.4901, 0.0587, 0.523], ["O", 0.6107, 0.0654, 0.4736], ["O", 0.8954, 0.6387, 0.8421], ["O", 0.5686, 0.968, 0.9237], ["N", 0.0597, 0.8292, 0.6902], ["O", 0.8706, 0.3415, 0.9818], ["Sc", 0.807, 0.0767, 0.8441], ["Sc", 0.0415, 0.9903, 0.5509], ["Sc", 0.8597, 0.7933, 0.5827], ["Sc", 0.2346, 0.8781, 0.6953], ["O", 0.7335, 0.4916, 0.8061], ["O", 0.3843, 0.123, 0.7859], ["Sc", 0.4886, 0.0374, 0.6807], ["O", 0.8529, 0.9668, 0.5569], ["Sc", 0.0123, 0.7881, 0.753], ["Sc", 0.9526, 0.1792, 0.7299], ["N", 0.3972, 0.3923, 0.4732], ["Sc", 0.4448, 0.4385, 0.6999], ["O", 0.8941, 0.6475, 0.5432], ["O", 0.0466, 0.1619, 0.5662], ["O", 0.5464, 0.2905, 0.9431], ["N", 0.796, 0.2432, 0.7096], ["O", 0.2928, 0.4574, 0.7445], ["Sc", 0.7623, 0.3113, 0.5541], ["N", 0.2305, 0.011, 0.5508], ["Sc", 0.7644, 0.0365, 0.5034], ["Sc", 0.9518, 0.9661, 0.6733], ["O", 0.5862, 0.0238, 0.731], ["N", 0.0958, 0.5896, 0.4731], ["O", 0.0379, 0.8241, 0.5795], ["O", 0.535, 0.1465, 0.8504], ["O", 0.5964, 0.3278, 0.5751], ["O", 0.3828, 0.4323, 0.9735], ["Sc", 0.584, 0.1482, 0.9082], ["Sc", 0.3358, 0.9382, 0.5955], ["O", 0.7997, 0.9079, 0.9607], ["Sc", 0.5362, 0.4863, 0.9326], ["Sc", 0.3563, 0.1849, 0.844], ["Sc", 0.7581, 0.3606, 0.755], ["O", 0.567, 0.3817, 0.6561], ["O", 0.5229, 0.6983, 0.9482], ["O", 0.9096, 0.6649, 0.6329], ["N", 0.0841, 0.4555, 0.8272], ["Sc", 0.7458, 0.5429, 0.8696], ["O", 0.9235, 0.335, 0.7757], ["O", 0.8283, 0.2026, 0.5043], ["O", 0.3451, 0.5392, 0.664], ["O", 0.6062, 0.2869, 0.7797], ["N", 0.2656, 0.8083, 0.6345], ["O", 0.1659, 0.6233, 0.9756], ["O", 0.8887, 0.4443, 0.8898], ["Sc", 0.062, 0.9909, 0.8385], ["Sc", 0.5566, 0.7558, 0.5403], ["Sc", 0.9945, 0.254, 0.6201], ["O", 0.5977, 0.1374, 0.6411], ["Sc", 0.6555, 0.8172, 0.936], ["O", 0.9296, 0.4142, 0.6448], ["N", 0.2218, 0.7775, 0.5047], ["Sc", 0.5117, 0.6937, 0.8554], ["O", 0.0073, 0.7661, 0.9477], ["Sc", 0.4722, 0.2517, 0.6108], ["O", 0.7572, 0.1739, 0.8959], ["Sc", 0.1685, 0.1167, 0.9151], ["N", 0.36, 0.642, 0.8144], ["O", 0.1625, 0.6734, 0.8799], ["O", 0.3779, 0.8222, 0.872], ["N", 0.0409, 0.1317, 0.6694], ["N", 0.3622, 0.3485, 0.8166], ["Sc", 0.2449, 0.766, 0.8361], ["O", 0.0143, 0.2152, 0.9315], ["O", 0.7063, 0.5029, 0.9432], ["O", 0.9526, 0.1238, 0.8149], ["N", 0.3223, 0.8691, 0.9678], ["O", 0.0504, 0.0186, 0.4891], ["Sc", 0.9299, 0.519, 0.591], ["O", 0.8193, 0.5216, 0.7291], ["Sc", 0.9439, 0.5177, 0.7875], ["O", 0.942, 0.3649, 0.5583], ["O", 0.1664, 0.154, 0.8505], ["O", 0.3502, 0.1143, 0.9071], ["Sc", 0.0055, 0.2658, 0.5115], ["O", 0.6495, 0.0831, 0.551], ["Sc", 0.8618, 0.3012, 0.9226], ["O", 0.1835, 0.2599, 0.5029], ["O", 0.6788, 0.772, 0.7115], ["O", 0.5093, 0.882, 0.6519], ["Sc", 0.7053, 0.6432, 0.7561], ["O", 0.5488, 0.5721, 0.5456], ["O", 0.4, 0.975, 0.476], ["Sc", 0.7304, 0.9212, 0.7456], ["O", 0.6921, 0.7322, 0.8839], ["O", 0.1186, 0.5655, 0.6628], ["Sc", 0.3949, 0.9457, 0.9147], ["N", 0.604, 0.732, 0.8016], ["O", 0.8392, 0.7769, 0.7723], ["Sc", 0.258, 0.4897, 0.8073], ["Sc", 0.732, 0.5725, 0.5248], ["O", 0.1784, 0.3019, 0.6194], ["O", 0.8405, 0.9036, 0.4649], ["O", 0.3909, 0.4203, 0.5898], ["Sc", 0.5619, 0.1156, 0.7869], ["N", 0.8908, 0.9278, 0.8633], ["N", 0.3322, 0.7385, 0.7185], ["Sc", 0.0881, 0.6738, 0.5288], ["Sc", 0.9505, 0.916, 0.9226], ["Sc", 0.5381, 0.4332, 0.8104], ["O", 0.54, 0.5317, 0.7475], ["Sc", 0.2316, 0.4732, 0.6179], ["Sc", 0.6603, 0.7871, 0.6495], ["N", 0.0484, 0.612, 0.7464], ["O", 0.1186, 0.5755, 0.5824], ["Sc", 0.9459, 0.5546, 0.6845], ["N", 0.5584, 0.5136, 0.8704], ["Sc", 0.1798, 0.7729, 0.931], ["Sc", 0.0985, 0.7293, 0.6301], ["O", 0.7071, 0.4088, 0.5011], ["O", 0.7507, 0.4892, 0.5824], ["Sc", 0.7174, 0.2753, 0.6574]]}, "definitions": "The barrier for holes is the channel's valence edge less the insulator's, and that for electrons is the insulator's conduction edge less the channel's. By our own rule, the glass's valence edge passes over one filled level for every 20 anions, which in oxides usually puts it 0.2 to 0.7 eV under the highest, and with nitrogen can put it further. Its conduction edge passes over up to as many empty levels that are spread over fewer than ten atoms.", "run_times": ["r²SCAN and HSE06 on the channel's crystal in our DFT code (8 atoms): 46 s on 16 vCPUs (Intel Xeon).", "melt, quench and vibrations of the glass with PET-MAD, 6 runs (111 atoms): 2,150 to 3,052 s each on 4 vCPUs (AMD EPYC).", "r²SCAN relaxation of the glass in our DFT code, 6 runs (111 atoms): 110 to 564 s each on 16 vCPUs (AMD EPYC).", "levels of the glass in our DFT code, once with HSE06 and twice with dielectric-dependent PBE0, 6 runs (111 atoms): 247 to 531 s each on 16 vCPUs (AMD EPYC).", "melt and quench of the insulator on the channel with PET-MAD, 10 runs (236 atoms): 673 to 1,455 s each on 16 vCPUs (AMD EPYC, Intel Xeon).", "r²SCAN relaxation of the stack in our DFT code, 10 runs (236 atoms): 193 to 364 s each on 16 vCPUs (AMD EPYC)."]}